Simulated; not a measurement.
{"formula": "LaY2Bi3", "space_group": "Immm", "property": "relaxed structure and formation energy", "method": {"name": "r²SCAN+rVV10", "program": "our DFT code"}, "notes": ["A learned potential took the relaxation's first steps, and DFT finished it. No distortion of lower symmetry was looked for, except any that an order of spins or orbitals brings, so the crystal may be unstable against one.", "The values with spin–orbit coupling rest on a further run, with no atom moved. All the others leave it out. In our tests on six compounds, our DFT code and VASP differed by 0.01 eV per atom on average in the coupling's effect on the formation energy.", "The hull is built from a list of measured and predicted phases of these elements, in the same method. Most of those were relaxed by a learned potential and then loosely by DFT, which in a few left the potential's cell as it was.", "In our tests the cohesive energies of 22 transition metals missed by 0.4 eV per atom on average, and a compound carries its elements' errors in proportion.", "Without spin–orbit coupling, which lowers free atoms of Tl, Pb, Bi and Po, the cohesive energy is too high.", "The states at the Fermi level are averaged over about 0.1 eV.", "A label such as Bi1 counts that element's sites, in the structure's order.", "The formation energy is relative to double hcp La, hcp Y (ferromagnetic in r²SCAN+rVV10, unlike the real metal; the moments lower that metal by about 40 meV per Y atom) and rhombohedral Bi."], "structure": {"cell": {"a": 4.528, "b": 6.426, "c": 13.572}, "sites": [["La", "2a", 0, 0, 0], ["Y", "4i", 0, 0, 0.3352], ["Bi", "2d", 0.5, 0, 0.5], ["Bi", "4j", 0.5, 0, 0.1736]], "relaxed_in": "r²SCAN+rVV10", "before_relaxation": {"source": "a calculated one from the Alexandria database", "space_group": "Immm", "cell": {"a": 4.563, "b": 6.463, "c": 13.649}, "sites": [["La", "2a", 0, 0, 0], ["Y", "4i", 0, 0, 0.3352], ["Bi", "2d", 0.5, 0, 0.5], ["Bi", "4j", 0.5, 0, 0.1733]]}}, "values": {"formation_energy_eV_per_atom": -1.181, "energy_above_hull_meV_per_atom": 14, "cohesive_energy_eV_per_atom": 4.61, "band_gap_eV": 0.0, "states_at_fermi_level_per_eV_per_atom": 0.11, "unenhanced_sommerfeld_coefficient_mJ_per_K2_per_mol_of_atoms": 0.26, "density_g_per_cm3": 7.94, "volume_Å3_per_atom": 32.91, "magnetic_order": "none", "formation_energy_with_spin_orbit_eV_per_atom": -1.167, "band_gap_with_spin_orbit_eV": 0.0, "states_at_fermi_level_with_spin_orbit_per_eV_per_atom": 0.15, "dimensions_of_bonding": 3, "is_polar": false, "nearest_neighbours_Å": {"Y–Bi": 3.15, "La–Bi": 3.21}, "neighbours": {"La": "6 Bi (2 at 3.21 and 4 at 3.27 Å) [octahedron]", "Y": "6 Bi (2 at 3.15, 2 at 3.18 and 2 at 3.22 Å) [octahedron]", "Bi1": "4 Y at 3.18 Å and 2 La at 3.21 Å", "Bi2": "4 Y (2 at 3.15 and 2 at 3.22 Å) and 2 La at 3.27 Å"}, "lowest_mixture_of_other_formulas": [{"formula": "YBi", "space_group": "Fm-3m", "share_of_atoms": 0.667, "formation_energy_eV_per_atom": -1.141, "structure_is_from": "the Materials Project"}, {"formula": "LaBi", "space_group": "Fm-3m", "share_of_atoms": 0.333, "formation_energy_eV_per_atom": -1.305, "structure_is_from": "the Materials Project"}], "energy_above_that_mixture_meV_per_atom": 14}, "notes_on_the_results": {"notes": ["Another structure of this formula, one from OQMD in space group P-3m1, lies 9 meV per atom below the crystal. That structure has a formation energy of −1.190 eV per atom and 32.8 Å³ per atom, and is listed with 6 atoms in its primitive cell. On its own mesh of k-points, that structure's gap is zero in r²SCAN+rVV10.", "No lower state came from starting with parallel spins.", "It has no gap, as the valence and conduction bands overlap, by at least 0.62 eV.", "With spin–orbit coupling it has no gap, as the valence and conduction bands overlap by at least 1.16 eV. Without it there is none, as they overlap by at least 0.62 eV. The two overlaps come from different k-points, so a change in them needn't all be the coupling's."], "on_the_method": {"known_error": "On compounds with a large volume per atom in our tests, it missed measured formation enthalpies by 0.06 eV per atom and volumes by 1.7% on average. Its competing phases and elements may have used any of our builds. Put on one zero, their energies agreed within 0.13 meV per atom in nine of ten, but about one magnetic run in fifty ended in another state."}}, "run_times": {"relaxation_and_ground_state": ["The learned potential PET-MAD, first guess at the structure, which DFT may not use (6 atoms): 12 s on 4 vCPUs (AMD EPYC).", "Our DFT code, r²SCAN+rVV10 single point, 5 runs (6 atoms): from 10 s (48 k-points, spin-polarised) to 32 s (480 k-points) on 4 vCPUs, summing to 93 s.", "Our DFT code, r²SCAN+rVV10 relaxation (6 atoms, 192 k-points, 5 steps): 7 s on 16 vCPUs (AMD EPYC).", "Our DFT code, r²SCAN+rVV10 single point with band energies, 2 runs (6 atoms, 240 k-points): 8 s (bands at 194 k-points) and 9 s (bands at 598 k-points) on 16 vCPUs.", "Our DFT code, r²SCAN+rVV10 single point with band energies (6 atoms, 240 k-points, bands at 13 k-points): 10 s on 4 vCPUs (AMD EPYC).", "Our DFT code, r²SCAN+rVV10 single point with density of states (6 atoms, 135 k-points, 1,080-point k-mesh for the density of states): 5 s on 16 vCPUs (AMD EPYC).", "Our DFT code, r²SCAN+rVV10+SOC single point with density of states (6 atoms, 135 k-points, 1,080-point k-mesh for the density of states): 21 s on 16 vCPUs (AMD EPYC).", "Our DFT code, r²SCAN+rVV10+SOC single point with band energies (6 atoms, 135 k-points, bands at 10 k-points): 9 s on 16 vCPUs (AMD EPYC).", "Together these used 23 vCPU-minutes."]}}